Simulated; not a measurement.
{"formula": "RbF3", "space_group": "P2_12_12_1", "property": "relaxed structure and formation energy", "method": {"name": "r²SCAN", "program": "dft", "known_error": "On oxides and halides in our tests, it missed measured formation enthalpies by 0.07 eV per atom and volumes by 1% on average. Its competing phases and elements may have used any of our builds. Put on one zero, their energies agreed within 0.13 meV per atom in nine of ten, but about one magnetic run in fifty ended in another state."}, "notes": ["The hull is built from a list of measured and predicted phases of these elements, in the same method. Most of those were relaxed by a learned potential and then loosely by DFT, which in a few left the potential's cell as it was.", "A label such as F1 counts that element's sites, in the structure's order.", "The formation energy is relative to bcc Rb and F₂ molecules.", "The relaxed crystal is itself among the listed phases, one from the Materials Project.", "DFT overbinds the F₃⁻ ion. In our test of the free ion, F⁻ and F₂ bind by 1.03 eV in CCSD(T), but by 1.76 in r²SCAN and 1.24 in HSE06. So a crystal that holds it can seem more stable than it is, by about that difference for each ion. In our tests on three salts of Br₃⁻ and I₃⁻, which are measured from the solid halogens, r²SCAN and HSE06 differed by under 0.1 eV, against 0.6 to 0.7 for those of F₃⁻.", "The gap of a halide in r²SCAN is typically 25 to 35% too narrow, by our tests."], "values": {"formation_energy_eV_per_atom": -1.559, "energy_above_hull_meV_per_atom": 0, "cohesive_energy_eV_per_atom": 2.41, "band_gap_eV": 2.85, "gap_is_direct": false, "least_direct_gap_eV": 2.87, "density_g_per_cm3": 3.28, "volume_Å3_per_atom": 18.05, "magnetic_order": "none", "dimensions_of_bonding": 3, "is_polar": false, "nearest_neighbours_Å": {"F–F": 1.69, "Rb–F": 2.83}, "neighbours": {"Rb": "10 F at 2.83 to 3.10 Å [3 more F at 3.56 to 3.66 Å]", "F1": "1 F at 1.74 Å and 4 Rb at 2.84 to 3.01 Å", "F2": "1 F at 1.69 Å and 3 Rb (1 at 2.83, 1 at 2.87 and 1 at 2.95 Å)", "F3": "2 F at 1.69 and 1.74 Å (179° apart) and 3 Rb (1 at 2.83, 1 at 2.88 and 1 at 3.10 Å)"}, "lowest_mixture_of_other_formulas": [{"formula": "RbF4", "space_group": "P1", "share_of_atoms": 0.625, "formation_energy_eV_per_atom": -1.247, "structure_is_by_analogy": true}, {"formula": "RbF2", "space_group": "I4/mmm", "share_of_atoms": 0.375, "formation_energy_eV_per_atom": -2.038, "structure_is_from": "Alexandria"}], "energy_above_that_mixture_meV_per_atom": -15}, "structure": {"cell": {"a": 4.354, "b": 6.979, "c": 9.505}, "sites": [["Rb", "4a", 0.0773, -0.0115, 0.1277], ["F", "4a", 0.0556, 0.5812, 0.0696], ["F", "4a", 0.0587, 0.2556, 0.804], ["F", "4a", 0.1919, 0.591, 0.6329]], "relaxed_in": "r²SCAN", "before_relaxation": {"source": "a calculated one from the Materials Project", "space_group": "P2_12_12_1", "cell": {"a": 4.396, "b": 6.94, "c": 9.377}, "sites": [["Rb", "4a", 0.1147, 0.0161, 0.1307], ["F", "4a", 0.0482, 0.6102, 0.0778], ["F", "4a", 0.0915, 0.2239, 0.833], ["F", "4a", 0.1879, 0.5569, 0.6274]]}}, "notes_on_the_results": {"notes": ["DFT reaches this structure both by itself and after a learned potential has taken the relaxation's first steps. No distortion of lower symmetry was looked for, except any that an order of spins or orbitals brings, so the crystal may be unstable against one.", "Another structure of this formula, one from our own calculations in space group R-3m, lies 3 meV per atom below the crystal, which counts as a tie, and its volume is about 9% smaller.", "No moments survive from a start with parallel spins.", "The band gap is indirect, from Γ to the zone-boundary point k = (0, 0.5, 0). The least direct gap lies at a point near k = (0.31, 0, 0). Here k is in the reciprocal axes of the conventional cell."]}, "run_times": {"relaxation_and_ground_state": ["The learned potential PET-MAD, first guess at the structure, which DFT may not use (16 atoms): 15 s on 4 vCPUs (AMD EPYC).", "r²SCAN single point, 3 runs (16 atoms): from 19 s to 21 s (both of those: 36 k-points, spin-polarised) on 4 vCPUs (AMD EPYC), summing to 59 s.", "r²SCAN relaxation, 3 runs (16 atoms): from 14 s (24 k-points, 2 steps) to 43 s (36 k-points, 9 steps) on 4 vCPUs (Intel Xeon), summing to 90 s.", "r²SCAN single point with band energies, 2 runs (16 atoms, 36 k-points): 18 s (bands at 69 k-points) and 27 s (bands at 47 k-points) on 16 vCPUs (Intel Xeon).", "r²SCAN single point with band energies (16 atoms, 36 k-points, bands at 6 k-points): 9 s on 4 vCPUs (AMD EPYC).", "Together these used 24 vCPU-minutes."]}}